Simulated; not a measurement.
{"formula": "CsPuCl6", "space_group": "P-31c", "property": "relaxed structure and formation energy", "method": {"name": "r²SCAN+rVV10", "program": "dft", "known_error": "On compounds of Pa to Cm in our tests, with or without rVV10, it missed over 50 measured formation enthalpies by 0.07 to 0.08 eV per atom and 147 volumes by 2.2% on average."}, "notes": ["A learned potential took the relaxation's first steps, and DFT finished it. No distortion of lower symmetry was looked for, except any that an order of spins or orbitals brings, so the crystal may be unstable against one.", "The values with spin–orbit coupling rest on a further run, with no atom moved and the spins started along c. All the others leave it out. With Pa to Cm we haven't tested the coupling's effect on the formation energy against measurement, and it can differ much between functionals and between programs.", "The hull is built from a list of measured and predicted phases of these elements, in the same method. Most of those were relaxed by a learned potential and then loosely by DFT, which in a few left the potential's cell as it was.", "In our tests the cohesive energies of Th to Cm missed by up to 1 eV per atom.", "The density takes Pu's mass number as 244.", "The formation energy is relative to bcc Cs, distorted δ-Pu (not its usual form, antiferromagnetic in r²SCAN+rVV10, unlike the real metal) and Cl₂ molecules.", "Our list of phases has no other structure of this formula, so none was compared.", "A partly filled 5f shell has several states in r²SCAN, and a calculation can end in one that is up to 0.1 eV per atom above the lowest, with another gap and another ranking of the magnetic orders.", "The moments on plutonium are the spins alone, without the orbital moment, which opposes the spin and is usually as large or larger. The real moments on plutonium, and their order, may be quite different, or they may vanish.", "Plutonium has no stable isotope, so this crystal is radioactive.", "Its gap is called direct or indirect in the zone of the magnetic cell, which is twice as large as the crystal's primitive cell and folds its bands. r²SCAN puts the filled 5f levels of plutonium too high and the empty ones too low, so the real gap may be much wider than r²SCAN's, as it was by 1.5 to 2 eV in our tests of three dioxides.", "r²SCAN+rVV10 can choose the wrong magnetic order, or give one to a crystal that really has none."], "structure": {"cell": {"a": 6.956, "c": 12.72}, "sites": [["Cs", "2c", "1/3", "2/3", 0.25], ["Pu", "2b", 0, 0, 0], ["Cl", "12i", 0.1148, 0.3352, 0.6132]], "relaxed_in": "r²SCAN+rVV10", "before_relaxation": {"source": "a calculated one from the Alexandria database", "space_group": "P-31c", "cell": {"a": 7.261, "c": 13.42}, "sites": [["Cs", "2c", "1/3", "2/3", 0.25], ["Pu", "2b", 0, 0, 0], ["Cl", "12i", 0.0882, 0.3178, 0.6085]]}}, "values": {"formation_energy_eV_per_atom": -1.958, "energy_above_hull_meV_per_atom": 64, "cohesive_energy_eV_per_atom": 3.5, "band_gap_eV": 1.22, "gap_is_direct": true, "least_direct_gap_eV": 1.22, "density_g_per_cm3": 3.67, "volume_Å3_per_atom": 33.31, "magnetic_order": "antiferromagnetic", "kind_of_order_is_decided_in_this_method": true, "net_moment_μB_per_formula_unit": 0.0, "formation_energy_with_spin_orbit_eV_per_atom": -1.995, "band_gap_with_spin_orbit_eV": 1.24, "dimensions_of_bonding": 3, "is_polar": false, "nearest_neighbours_Å": {"Pu–Cl": 2.51, "Cs–Cl": 3.56}, "neighbours": {"Cs": "6 Cl at 3.56 Å [CsCl₆ octahedron, angles 82 to 98°; 6 more Cl at 4.22 Å]", "Pu": "6 Cl at 2.51 Å [PuCl₆ octahedron]", "Cl": "1 Pu at 2.51 Å and 1 Cs at 3.56 Å"}, "lowest_mixture_of_other_formulas": [{"formula": "Cs2PuCl6", "space_group": "P-3m1", "share_of_atoms": 0.562, "formation_energy_eV_per_atom": -2.354, "structure_is_from": "the Materials Project"}, {"formula": "PuCl4", "space_group": "C2/c", "share_of_atoms": 0.312, "formation_energy_eV_per_atom": -2.151, "structure_is_by_analogy": true}, {"formula": "Cl2", "space_group": "Cmce", "share_of_atoms": 0.125, "formation_energy_eV_per_atom": -0.207, "structure_is_from": "the Materials Project"}], "energy_above_that_mixture_meV_per_atom": 64}, "run_times": {"relaxation_and_ground_state": ["The learned potential PET-OMat, first guess at the structure, which DFT may not use (16 atoms): 10 s on 4 vCPUs (AMD EPYC).", "r²SCAN+rVV10 single point, 4 runs (16 atoms, spin-polarised): from 38 s to 3.3 min (both of those: 18 k-points, light settings) on 4 vCPUs (AMD EPYC), summing to 6.9 min.", "r²SCAN+rVV10 single point, 9 runs (spin-polarised): from 37 s (16 atoms, 75 k-points) to 5.4 min (32 atoms, 45 k-points) on 16 vCPUs (AMD EPYC), summing to 25 min.", "r²SCAN+rVV10 relaxation, 4 runs (spin-polarised): from 2.2 min to 5.8 min (both of those: 32 atoms, 8 k-points, 2 steps) on 16 vCPUs (AMD EPYC), summing to 18 min.", "r²SCAN+rVV10 single point with band energies, 3 runs (32 atoms, spin-polarised): from 2.0 min (12 k-points, bands at 10 k-points) to 4.5 min (45 k-points, bands at 44 k-points) on 16 vCPUs (AMD EPYC), summing to 11 min.", "r²SCAN+rVV10+SOC single point with band energies (32 atoms, 12 k-points, bands at 10 k-points): 13 min on 16 vCPUs (AMD EPYC).", "Together these used 18 vCPU-hours."]}}